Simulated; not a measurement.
{"series": "On bare NiO(100), one Ni atom takes one acnac after another", "what_changes": "their number", "about": "These values are gathered from the members' own records, and the series may have further members that aren't given here. A pair of members is compared in the methods that have both. The methods disagree on it if two put it in opposite orders, each by more than any stated margin, and it's otherwise too close to tell if one is within that margin. Signs are counted likewise. A percentage is null where the mean size is within the margin. Agreement between methods doesn't show that they're right.", "quantities": [{"quantity": "the energy to take up the last ligand from its acid, in eV", "methods_and_checks": ["A model of a step in thermal atomic layer etching. Materials and reagents are varied systematically, so this pair needn't be a known or workable etch. Each value is the energy of its equation's right side less the left, so a large positive one is a very unfavourable step. What isn't in square brackets is a gas. Each gas is the one written molecule, though some would condense or form dimers, as those of Al and Ga do strongly. Plane-wave PAW DFT, with no zero-point terms. Learned potentials proposed the structures, r²SCAN+rVV10 converged them, and any other method is a single point on those. RPBE has no dispersion term, so can put a state that dispersion binds, as it does a large adsorbed molecule, far too high. This sort missed our check against whether acetylacetone etches oxide powders continuously, a little or not at all, which tests only an order. Over 9 cases, the energy of an atom's whole removal from one flat face in r²SCAN+rVV10 put 7 of 20 like pairs (35%) in the measured order, where the mark was 75% and chance gives 50%. So these energies alone don't tell which oxides an acid etches. No other acid was tested. Split afterwards, 4 of 6 pairs of one valence were right, but only 3 of the other 14. The likely reason is that these energies lack the entropy of the gas that is used up, and so favour a metal that takes more ligands. With two or more ligands on the atom, one search alone can miss a far lower form. "], "members": [{"member": "1", "note": "[surface] + Hacnac → [Ni with 1 acnac, 1 H]. acnac is 4-iminopent-2-en-2-olate. HSE06-D3(BJ) is less sure here.", "r²SCAN+rVV10": -1.2, "HSE06-D3(BJ)": -1.1, "rev-vdW-DF2": -0.93, "RPBE": 0.37, "ωB97M-V": -1.1}, {"member": "2", "note": "[Ni with 1 acnac, 1 H] + Hacnac → [Ni with 2 acnac, 2 H]. With 2 acnac, the Ni atom has moved 2.9 Å from its site, and is already partly removed. acnac is 4-iminopent-2-en-2-olate. HSE06-D3(BJ) and rev-vdW-DF2 are less sure here.", "r²SCAN+rVV10": -1.88, "HSE06-D3(BJ)": -1.59, "rev-vdW-DF2": -1.69, "RPBE": 0.05, "ωB97M-V": -1.64}], "agreement": {"margin": 0.03, "all methods but RPBE": {"on_each_member's_sign": {"agree": 2, "disagree": 0}, "on_each_pair's_order": {"agree": 1, "disagree": 0}}, "all methods": {"on_each_member's_sign": {"agree": 0, "disagree": 2}, "on_each_pair's_order": {"agree": 1, "disagree": 0}}, "HSE06-D3(BJ) against r²SCAN+rVV10": {"on_each_member's_sign": {"agree": 2, "disagree": 0}, "on_each_pair's_order": {"agree": 1, "disagree": 0}, "mean_difference": 0.195, "mean_absolute_difference_as_percent_of_the_mean_size": 12.7, "mean_absolute_difference_in_changes_between_members_as_percent_of_their_mean_size": 27.9}, "rev-vdW-DF2 against r²SCAN+rVV10": {"on_each_member's_sign": {"agree": 2, "disagree": 0}, "on_each_pair's_order": {"agree": 1, "disagree": 0}, "mean_difference": 0.23, "mean_absolute_difference_as_percent_of_the_mean_size": 14.9, "mean_absolute_difference_in_changes_between_members_as_percent_of_their_mean_size": 11.8}, "ωB97M-V against r²SCAN+rVV10": {"on_each_member's_sign": {"agree": 2, "disagree": 0}, "on_each_pair's_order": {"agree": 1, "disagree": 0}, "mean_difference": 0.17, "mean_absolute_difference_as_percent_of_the_mean_size": 11.0, "mean_absolute_difference_in_changes_between_members_as_percent_of_their_mean_size": 20.6}, "RPBE against r²SCAN+rVV10": {"on_each_member's_sign": {"agree": 0, "disagree": 2}, "on_each_pair's_order": {"agree": 1, "disagree": 0}, "mean_difference": 1.75, "mean_absolute_difference_as_percent_of_the_mean_size": 113.6, "mean_absolute_difference_in_changes_between_members_as_percent_of_their_mean_size": 52.9}}}]}